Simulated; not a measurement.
{"formula": "Ca3InN", "space_group": "Pm-3m", "property": "Bader charges", "method": {"name": "r²SCAN, with Bader's analysis of the density", "program": "our DFT code", "known_error": "In our tests on over 100 crystals, our DFT code's and VASP's mean charges of an element differed by 0.01 e in the median, and by about 0.3 e at most, in perchlorates, where our DFT code's match a calculation with all the electrons."}, "notes": ["A Bader charge is not an oxidation state: in a salt it's usually smaller, and in an alloy it also counts how the atoms share the space.", "Our own script averages the atoms' charges, and gives any maximum of the density on a bond between two like atoms of a non-metal or metalloid to those atoms.", "Electrons between the atoms, as in an electride, count as an atom's unless the density has a maximum there."], "values": {"mean_charges_e": {"Ca": 1.35, "In": -1.99, "N": -2.06}, "mean_basin_volumes_Å3": {"Ca": 15.0, "In": 53.2, "N": 21.2}}, "structure": {"cell": {"a": 4.926}, "sites": [["Ca", "3c", 0, 0.5, 0.5], ["In", "1a", 0, 0, 0], ["N", "1b", 0.5, 0.5, 0.5]], "relaxed_in": "r²SCAN", "starting_structure": "a calculated one from the Alexandria database"}, "ground_state": {"method": "r²SCAN", "program": "our DFT code", "energy_above_hull_meV_per_atom": 52, "magnetic_order": "none"}, "run_times": {"this_property": ["Our DFT code, r²SCAN single point with Bader charges (5 atoms, 686 k-points, spin-polarised): 15 s on 4 vCPUs (AMD EPYC)."]}}